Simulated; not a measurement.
{"formula": "Sr2NiRh", "space_group": "Amm2", "property": "relaxed structure and formation energy", "method": {"name": "r²SCAN", "program": "dft", "known_error": "On magnetic metals in our tests, it missed measured formation enthalpies by 0.08 eV per atom and volumes by 2% on average. Its competing phases and elements may have used any of our builds. Put on one zero, their energies agreed within 0.13 meV per atom in nine of ten, but about one magnetic run in fifty ended in another state."}, "notes": ["A learned potential took the relaxation's first steps, and DFT finished it. No distortion of lower symmetry was looked for, except any that an order of spins or orbitals brings, so the crystal may be unstable against one.", "The hull is built from a list of measured and predicted phases of these elements, in the same method. Most of those were relaxed by a learned potential and then loosely by DFT, which in a few left the potential's cell as it was.", "In our tests the cohesive energies of 22 transition metals missed by 0.4 eV per atom on average, and a compound carries its elements' errors in proportion.", "The states at the Fermi level are averaged over about 0.1 eV.", "A label such as Sr1 counts that element's sites, in the structure's order.", "The formation energy is relative to fcc Sr (ferromagnetic in r²SCAN, unlike the real metal; the moments lower that metal by about 8 meV per Sr atom), ferromagnetic fcc Ni and fcc Rh."], "caution": "Some of these results are doubtful; see the notes after them.", "values": {"formation_energy_eV_per_atom": -0.145, "energy_above_hull_meV_per_atom": 43, "cohesive_energy_eV_per_atom": 3.57, "band_gap_eV": 0.0, "states_at_fermi_level_per_eV_per_atom": 0.43, "unenhanced_sommerfeld_coefficient_mJ_per_K2_per_mol_of_atoms": 1.02, "density_g_per_cm3": 5.27, "volume_Å3_per_atom": 26.55, "magnetic_order": "antiferromagnetic", "kind_of_order_is_decided_in_this_method": true, "net_moment_μB_per_formula_unit": 0.0, "dimensions_of_bonding": 3, "is_polar": true, "nearest_neighbours_Å": {"Ni–Rh": 2.32, "Sr–Rh": 3.01, "Sr–Ni": 3.03}, "neighbours": {"Sr1": "3 Ni (2 at 3.03 and 1 at 3.31 Å), 4 Rh at 3.37 Å and 6 Sr (2 at 3.74 and 4 at 3.87 Å)", "Sr2": "3 Rh (2 at 3.01 and 1 at 3.34 Å), 4 Ni at 3.37 Å and 6 Sr (2 at 3.74 and 4 at 3.87 Å)", "Ni": "2 Rh at 2.32 Å (139° apart) and 7 Sr (2 at 3.03, 1 at 3.31 and 4 at 3.37 Å)", "Rh": "2 Ni at 2.32 Å (139° apart) and 7 Sr (2 at 3.01, 1 at 3.34 and 4 at 3.37 Å)"}, "lowest_mixture_of_other_formulas": [{"formula": "Sr5Rh2", "space_group": "C2/c", "share_of_atoms": 0.656, "formation_energy_eV_per_atom": -0.195, "structure_is_from": "Alexandria"}, {"formula": "Ni", "share_of_atoms": 0.25}, {"formula": "SrRh2", "space_group": "Fd-3m", "share_of_atoms": 0.094, "formation_energy_eV_per_atom": -0.278, "structure_is_from": "the Materials Project"}], "energy_above_that_mixture_meV_per_atom": 10}, "structure": {"cell": {"a": 4.352, "b": 4.64, "c": 10.516}, "sites": [["Sr", "2a", 0, 0, 0], ["Sr", "2b", 0.5, 0, 0.2896], ["Ni", "2a", 0, 0, 0.6848], ["Rh", "2b", 0.5, 0, 0.607]], "relaxed_in": "r²SCAN", "before_relaxation": {"source": "a calculated one from the Alexandria database", "space_group": "Amm2", "cell": {"a": 4.382, "b": 4.602, "c": 10.666}, "sites": [["Sr", "2a", 0, 0, 0], ["Sr", "2b", 0.5, 0, 0.2867], ["Ni", "2a", 0, 0, 0.6871], ["Rh", "2b", 0.5, 0, 0.6006]]}}, "notes_on_the_results": {"notes": ["The crystal lies 43 meV per atom above another structure of this formula, one from Alexandria in space group R3m. That structure has a formation energy of −0.188 eV per atom and 30.7 Å³ per atom, and is listed with 4 atoms in its primitive cell. On its own mesh of k-points, that structure's gap is zero in r²SCAN.", "DFT often gives a metal weak moments that the real one lacks, so this one's may not be real."]}, "run_times": {"relaxation_and_ground_state": ["The learned potential PET-OMat, first guess at the structure, which DFT may not use (4 atoms): 10 s on 4 vCPUs (Intel Xeon).", "r²SCAN single point, 11 runs: from 8 s (4 atoms, 420 k-points, light settings) to 49 s (4 atoms, 576 k-points, spin-polarised, light settings) on 4 vCPUs, summing to 4.9 min.", "r²SCAN single point, 7 runs (spin-polarised): from 8 s (8 atoms, 200 k-points, light settings) to 96 s (16 atoms, 144 k-points, light settings) on 16 vCPUs, summing to 3.6 min.", "r²SCAN relaxation, 2 runs (4 atoms, spin-polarised, 5 steps): 10 s (420 k-points) and 43 s (2,048 k-points) on 16 vCPUs (AMD EPYC).", "r²SCAN single point with band energies (8 atoms, 1,024 k-points, bands at 311 k-points, spin-polarised): 70 s on 16 vCPUs (AMD EPYC).", "Together these used 1.8 vCPU-hours."]}}